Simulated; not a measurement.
{"formula": "Sc6Au5", "space_group": "Immm", "property": "relaxed structure and formation energy", "method": {"name": "r²SCAN", "program": "our DFT code", "known_error": "On alloys and other crystals with few anions or none in our tests, it missed measured formation enthalpies by 0.05 eV per atom and volumes by 1.5% on average. Its competing phases and elements may have used any of our builds. Put on one zero, their energies agreed within 0.13 meV per atom in nine of ten, but about one magnetic run in fifty ended in another state."}, "notes": ["A learned potential took the relaxation's first steps, and DFT finished it. No distortion of lower symmetry was looked for, except any that an order of spins or orbitals brings, so the crystal may be unstable against one.", "The values with spin–orbit coupling rest on a further run, with no atom moved. All the others leave it out. In our tests on six compounds, our DFT code and VASP differed by 0.01 eV per atom on average in the coupling's effect on the formation energy.", "The hull is built from a list of measured and predicted phases of these elements, in the same method. Most of those were relaxed by a learned potential and then loosely by DFT, which in a few left the potential's cell as it was.", "In our tests the cohesive energies of 22 transition metals missed by 0.4 eV per atom on average, and a compound carries its elements' errors in proportion.", "The states at the Fermi level are averaged over about 0.1 eV.", "A label such as Sc1 counts that element's sites, in the structure's order.", "The formation energy is relative to hcp Sc (ferromagnetic in r²SCAN, unlike the real metal; the moments lower that metal by about 40 meV per Sc atom) and fcc Au.", "Our list of phases has no other structure of this formula, so none was compared."], "values": {"formation_energy_eV_per_atom": -0.749, "energy_above_hull_meV_per_atom": 71, "cohesive_energy_eV_per_atom": 4.5, "band_gap_eV": 0.0, "states_at_fermi_level_per_eV_per_atom": 0.74, "unenhanced_sommerfeld_coefficient_mJ_per_K2_per_mol_of_atoms": 1.73, "density_g_per_cm3": 9.21, "volume_Å3_per_atom": 20.57, "magnetic_order": "none", "formation_energy_with_spin_orbit_eV_per_atom": -0.79, "band_gap_with_spin_orbit_eV": 0.0, "states_at_fermi_level_with_spin_orbit_per_eV_per_atom": 0.7, "dimensions_of_bonding": 3, "is_polar": false, "nearest_neighbours_Å": {"Sc–Au": 2.85}, "neighbours": {"Sc1": "6 Au (2 at 2.87, 2 at 2.92 and 2 at 3.03 Å) and 6 Sc (4 at 3.29, 1 at 3.34 and 1 at 3.44 Å)", "Sc2": "7 Au at 2.85 to 2.99 Å and 6 Sc at 3.29 to 3.43 Å", "Au1": "8 Sc (4 at 2.86 and 4 at 2.92 Å) and 4 Au at 3.43 Å", "Au2": "8 Sc (2 at 2.85, 4 at 2.91 and 2 at 3.03 Å) and 6 Au (2 at 3.26, 2 at 3.39 and 2 at 3.43 Å)", "Au3": "8 Sc (2 at 2.87, 4 at 2.90 and 2 at 2.99 Å) and 4 Au (2 at 3.26 and 2 at 3.39 Å) [distorted anticuboctahedron]"}, "lowest_mixture_of_other_formulas": [{"formula": "ScAu", "space_group": "Cmcm", "share_of_atoms": 0.727, "formation_energy_eV_per_atom": -0.86, "structure_is_by_analogy": true}, {"formula": "Sc2Au", "space_group": "Pnma", "share_of_atoms": 0.273, "formation_energy_eV_per_atom": -0.715, "structure_is_from": "the Materials Project"}], "energy_above_that_mixture_meV_per_atom": 71}, "structure": {"cell": {"a": 4.71, "b": 6.777, "c": 14.178}, "sites": [["Sc", "4g", 0, 0.2536, 0], ["Sc", "8l", 0, 0.2487, 0.3382], ["Au", "2b", 0, 0.5, 0.5], ["Au", "4i", 0, 0, 0.1761], ["Au", "4j", 0.5, 0, 0.3354]], "relaxed_in": "r²SCAN", "before_relaxation": {"source": "a calculated one from the Alexandria database", "space_group": "Immm", "cell": {"a": 4.745, "b": 6.815, "c": 14.24}, "sites": [["Sc", "4g", 0, 0.2545, 0], ["Sc", "8l", 0, 0.2472, 0.3383], ["Au", "2b", 0, 0.5, 0.5], ["Au", "4i", 0, 0, 0.1731], ["Au", "4j", 0.5, 0, 0.3354]]}}, "notes_on_the_results": {"notes": ["The ScAu in the mixture lies 5 meV per atom below a measured form, which is in space group Pm-3m (COD 1510291).", "No lower state came from starting with parallel or opposed spins."]}, "run_times": {"relaxation_and_ground_state": ["The learned potential PET-MAD, first guess at the structure, which DFT may not use (11 atoms): 9 s on 4 vCPUs (AMD EPYC).", "Our DFT code, r²SCAN single point, 8 runs (11 atoms): from 11 s (144 k-points, light settings) to 27 s (144 k-points, spin-polarised, light settings) on 4 vCPUs (AMD EPYC), summing to 2.5 min.", "Our DFT code, r²SCAN single point, 3 runs: from 8 s (11 atoms, 432 k-points) to 21 s (22 atoms, 72 k-points, spin-polarised, light settings) on 16 vCPUs (AMD EPYC), summing to 42 s.", "Our DFT code, r²SCAN relaxation (11 atoms, 200 k-points, 5 steps): 11 s on 16 vCPUs (AMD EPYC).", "Our DFT code, r²SCAN single point with band energies (11 atoms, 192 k-points, bands at 175 k-points): 14 s on 16 vCPUs (AMD EPYC).", "Our DFT code, r²SCAN single point with density of states (11 atoms, 72 k-points, 576-point k-mesh for the density of states): 10 s on 16 vCPUs (AMD EPYC).", "Our DFT code, r²SCAN+SOC single point with density of states (11 atoms, 72 k-points, 576-point k-mesh for the density of states): 23 s on 16 vCPUs (AMD EPYC).", "Together these used 37 vCPU-minutes."]}}